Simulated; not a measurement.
{"material": "amorphous SiO₂/largely crystalline HfO₂ with an oxide layer of Hg, at 3.6×10¹⁴ cations/cm²", "family": "thinner and thicker dipole layers between amorphous silica and largely crystalline hafnia", "design": {"dopant": "Hg", "codopant": null, "share": 50, "cations": 4}, "added_cations_1e14_per_cm2": {"Hg": 3.63}, "method": "Learned potentials made this structure. NEP89 quenched the two films, and PET-MAD relaxed them, and then, with every mass set to 25 u, melted the middle of the stack at 5000 K, held it at 3200 K for 4.5 ps, cooled it to 1400 K in 9 ps and then to 100 K, and relaxed it. r²SCAN at 500 eV (PAW, Γ point, dipole correction) then relaxed it for up to 12 steps, towards 0.12 eV/Å. Atoms tagged 0 stayed where the potentials put them, and those tagged 2 moved as one body. The undoped stacks' and crystalline oxides' values were calculated beforehand in the DFT code, with the same PAW files. A threshold shift is the vacuum step of a blank, which is the same stack with a layer of HfO₂, less this stack's. The blank's layer has as many cations as this one. What HSE06 adds to the blank is taken from a blank with eight. No cell was tested for whether bonds still join the silica to the hafnia.", "check_against_measurements": "At this dose the method failed its check. With La, Al and Y, mean shifts from the blank were 0.165 V off, where predicting no shift gives 0.166, though the three came out in the measured order. From the stack with no layer, which wasn't the check's zero, they were 0.05 V off. The measured values were interpolated or scaled from other doses, and the other elements and quantities are unchecked at this one. No measured shift was compared for Hg.", "limits": "There is no silicon channel, gate metal or fixed charge, and the layer was put at the interface by hand. The potentials have no explicit long-range electrostatics. PET-MAD's energies favour large dipoles more than r²SCAN's do, so it probably exaggerates differences between layers. The slab's free faces can set its gap. The melt's height is fixed by an assumed volume for each oxide, which the added thickness mostly repeats.", "note": "This is one small glass. Its step scatters from glass to glass by 0.6 to 1.2 V, depending on the layer, so only the mean of many is a prediction. A state's shares are as the DFT code divides it among the atoms, and another division would give other shares.", "zero_of_the_shifts": "The blank only adds HfO₂ to HfO₂, which should shift nothing, yet its vacuum step lies 0.21 ± 0.05 V from that of the stack with no layer, for an unknown cause. So the zero of these shifts is unsure by about that much, and those from the blank were mostly more negative than the measured ones.", "threshold_shift_of_all_cells_V": {"mean": -0.625, "standard_error": 0.087, "cells": 96, "mean_from_the_stack_with_no_layer": -0.365}, "r2SCAN": {"vacuum_step_hafnia_less_silica_eV": -0.83, "slab_gap_eV": 2.576, "highest_filled_state_shares": {"O": 0.89, "Si": 0.0, "Hf": 0.04, "Hg": 0.07}, "lowest_empty_state_shares": {"O": 0.52, "Si": 0.01, "Hf": 0.05, "Hg": 0.42}, "threshold_shift_V": -1.036, "largest_force_left_eV_per_angstrom": 0.245, "dopants": {"Hg": {"effective_coordination_number": 2.64, "oxygen_bond_angstrom": 2.099, "share_of_its_oxygens_on_Si": 0.22, "share_of_its_oxygens_on_Hf": 0.78}}, "Si_O_Si_bridges": 46, "oxygens_on_one_Si": 4, "O_O_bonds": 0}, "structure_from_the_learned_potentials": {"cell_angstrom": [10.5, 10.5, 28.0], "elements": "O Si O O Si Si O O O O O Si O Si O Si O O Si O O O O Si Si O Si O Si O Si O O O Si Si O O Si O O O Si O Si O Si Si Si O O O Si Si O O O Si O O O O O O O Si O O O O O O O O O Hf Hf O O O O O O O O Hf O O O O O O O Hf O O O O O O Hf Hf O O O O Hf O Hf Hf O O O Hf Hf O O O O Hf O O O Hf O Hf O O O Hf Hf Hf O Hf O Hf O Hf Hf Hf Hf O O Hf Hg Hg O O O Hg Hg O", "tags": "10000011001001100010110110111100101010111001000100110000111000100000101021221112222212211222121221111221111112211112122111212222222222111122111111111111", "positions_angstrom": [[8.406, 9.43, 9.767], [5.124, 1.172, 6.354], [5.323, 3.706, 8.691], [8.865, 1.651, 6.056], [7.66, 2.62, 6.575], [10.136, 1.412, 7.026], [7.315, 1.622, 12.593], [3.536, 0.473, 10.482], [8.237, 4.099, 6.323], [4.528, 6.225, 8.697], [10.412, 9.292, 12.0], [8.641, 9.618, 8.183], [7.549, 8.554, 5.332], [3.247, 1.127, 11.924], [2.86, 2.672, 11.862], [0.167, 6.698, 8.718], [8.772, 8.165, 7.481], [3.753, 8.69, 9.158], [2.826, 9.928, 9.495], [9.89, 0.076, 7.905], [0.851, 3.616, 10.323], [4.718, 1.01, 12.63], [0.75, 8.021, 7.921], [0.866, 8.183, 11.236], [0.423, 0.354, 11.868], [2.434, 0.303, 8.217], [7.27, 8.71, 10.696], [7.907, 7.624, 11.708], [2.214, 3.947, 11.125], [3.295, 4.442, 10.067], [5.025, 7.752, 8.742], [9.002, 6.321, 5.513], [6.042, 1.771, 10.401], [10.246, 2.674, 8.055], [8.742, 2.355, 12.29], [6.013, 2.256, 8.888], [9.869, 1.226, 12.758], [3.163, 4.462, 7.294], [10.332, 2.497, 9.775], [1.962, 5.006, 12.302], [6.486, 9.877, 11.523], [3.552, 1.296, 5.973], [1.809, 5.321, 6.992], [1.923, 0.401, 12.546], [9.44, 5.14, 6.541], [1.423, 5.681, 8.545], [2.34, 0.419, 6.607], [2.694, 6.271, 13.01], [8.935, 7.883, 5.873], [7.305, 10.165, 7.459], [1.618, 9.205, 10.252], [8.856, 3.605, 13.258], [4.047, 4.688, 8.686], [1.264, 8.144, 6.372], [5.156, 1.198, 7.991], [0.493, 4.634, 6.271], [6.226, 7.923, 9.777], [6.112, 0.932, 11.776], [8.958, 2.663, 10.677], [9.471, 5.82, 8.019], [0.996, 1.225, 6.202], [10.416, 8.448, 5.468], [1.873, 7.53, 12.329], [2.024, 6.709, 6.126], [6.22, 2.295, 5.863], [6.49, 9.203, 6.411], [7.465, 2.416, 8.179], [5.609, 8.139, 7.266], [0.042, 7.125, 10.289], [2.268, 9.375, 6.085], [0.415, 1.063, 10.373], [5.518, 10.246, 5.676], [4.348, 5.15, 22.618], [7.561, 8.858, 15.397], [6.832, 10.399, 20.851], [8.307, 3.399, 22.238], [9.684, 6.886, 18.408], [5.601, 8.685, 19.021], [8.543, 9.024, 17.819], [1.583, 3.396, 20.852], [4.35, 8.648, 22.615], [6.83, 3.4, 20.855], [9.555, 3.408, 20.65], [4.351, 1.649, 22.615], [4.294, 6.31, 12.681], [5.718, 5.15, 21.145], [4.308, 10.401, 20.658], [2.967, 5.498, 17.983], [2.771, 0.094, 16.785], [1.583, 6.896, 20.854], [1.908, 1.644, 22.665], [9.602, 1.651, 22.604], [5.422, 6.951, 16.917], [0.469, 5.146, 21.137], [10.262, 2.852, 16.681], [7.162, 8.65, 22.666], [1.907, 5.144, 22.667], [0.362, 1.721, 18.962], [0.608, 6.962, 16.859], [5.454, 1.644, 19.048], [1.512, 1.703, 17.207], [0.472, 8.645, 21.135], [4.304, 6.901, 20.66], [5.377, 5.187, 18.999], [8.35, 1.318, 18.34], [8.916, 5.046, 17.045], [6.649, 1.881, 17.424], [2.431, 3.44, 16.695], [6.706, 8.555, 17.299], [0.473, 1.645, 21.134], [7.163, 1.648, 22.665], [5.77, 10.457, 17.105], [7.123, 5.078, 15.247], [9.724, 10.374, 18.555], [3.928, 3.634, 18.372], [1.908, 8.647, 22.666], [7.772, 2.231, 15.678], [6.832, 6.899, 20.856], [1.585, 10.397, 20.849], [9.014, 3.928, 15.245], [5.32, 3.476, 16.974], [3.143, 8.661, 18.524], [9.601, 5.151, 22.611], [9.441, 3.398, 18.454], [9.603, 8.648, 22.606], [8.308, 6.897, 22.239], [4.303, 3.404, 20.66], [9.555, 6.9, 20.65], [7.161, 5.149, 22.668], [3.053, 3.395, 22.244], [8.309, 10.398, 22.236], [5.72, 1.648, 21.144], [9.558, 10.4, 20.65], [3.055, 10.395, 22.241], [0.217, 8.585, 19.057], [6.776, 5.217, 17.323], [3.013, 1.782, 18.61], [4.18, 6.985, 18.577], [3.055, 6.895, 22.244], [5.721, 8.65, 21.143], [4.139, 10.477, 18.46], [2.599, 6.21, 14.644], [0.042, 5.112, 19.012], [1.657, 5.32, 16.125], [7.763, 8.168, 13.578], [5.659, 5.595, 13.955], [0.127, 0.152, 16.724], [0.237, 4.809, 14.944], [7.457, 3.593, 18.338], [8.708, 0.299, 15.472], [1.684, 8.762, 16.652], [7.65, 6.825, 18.19]]}, "structure_after_r2SCAN": {"cell_angstrom": [10.5, 10.5, 28.0], "elements": "O Si O O Si Si O O O O O Si O Si O Si O O Si O O O O Si Si O Si O Si O Si O O O Si Si O O Si O O O Si O Si O Si Si Si O O O Si Si O O O Si O O O O O O O Si O O O O O O O O O Hf Hf O O O O O O O O Hf O O O O O O O Hf O O O O O O Hf Hf O O O O Hf O Hf Hf O O O Hf Hf O O O O Hf O O O Hf O Hf O O O Hf Hf Hf O Hf O Hf O Hf Hf Hf Hf O O Hf Hg Hg O O O Hg Hg O", "tags": "10000011001001100010110110111100101010111001000100110000111000100000101021221112222212211222121221111221111112211112122111212222222222111122111111111111", "positions_angstrom": [[8.378, 9.45, 9.76], [5.124, 1.172, 6.354], [5.323, 3.706, 8.691], [8.865, 1.651, 6.056], [7.66, 2.62, 6.575], [10.136, 1.412, 7.026], [7.347, 1.657, 12.557], [3.501, 0.466, 10.502], [8.237, 4.099, 6.323], [4.528, 6.225, 8.697], [10.241, 9.51, 11.892], [8.641, 9.618, 8.183], [7.549, 8.554, 5.332], [3.216, 1.168, 11.924], [2.797, 2.708, 11.85], [0.167, 6.698, 8.718], [8.772, 8.165, 7.481], [3.753, 8.69, 9.158], [2.803, 9.916, 9.503], [9.89, 0.076, 7.905], [0.801, 3.706, 10.322], [4.698, 1.074, 12.624], [0.75, 8.021, 7.921], [0.634, 8.317, 11.182], [0.385, 0.513, 11.858], [2.434, 0.303, 8.217], [7.246, 8.738, 10.697], [7.886, 7.721, 11.778], [2.177, 4.005, 11.123], [3.28, 4.439, 10.058], [5.025, 7.752, 8.742], [9.002, 6.321, 5.513], [6.02, 1.827, 10.412], [10.246, 2.674, 8.055], [8.71, 2.519, 12.185], [6.013, 2.256, 8.888], [9.901, 1.49, 12.725], [3.163, 4.462, 7.294], [10.325, 2.564, 9.746], [1.917, 5.079, 12.278], [6.43, 9.928, 11.474], [3.552, 1.296, 5.973], [1.809, 5.321, 6.992], [1.877, 0.455, 12.546], [9.44, 5.14, 6.541], [1.423, 5.681, 8.545], [2.34, 0.419, 6.607], [2.405, 6.474, 12.961], [8.935, 7.883, 5.873], [7.305, 10.165, 7.459], [1.567, 9.216, 10.237], [8.738, 3.859, 13.021], [4.047, 4.688, 8.686], [1.264, 8.144, 6.372], [5.156, 1.198, 7.991], [0.493, 4.634, 6.271], [6.22, 7.914, 9.79], [6.094, 0.979, 11.776], [8.906, 2.708, 10.565], [9.471, 5.82, 8.019], [0.996, 1.225, 6.202], [10.416, 8.448, 5.468], [1.427, 7.622, 12.379], [2.024, 6.709, 6.126], [6.22, 2.295, 5.863], [6.49, 9.203, 6.411], [7.465, 2.416, 8.179], [5.609, 8.139, 7.266], [-0.112, 7.212, 10.228], [2.268, 9.375, 6.085], [0.439, 1.159, 10.348], [5.518, 10.246, 5.676], [3.985, 6.043, 22.248], [7.214, 9.727, 15.068], [6.469, 11.292, 20.481], [7.944, 4.292, 21.868], [9.349, 7.785, 18.06], [5.243, 9.556, 18.657], [8.158, 9.925, 17.525], [1.219, 4.289, 20.482], [3.987, 9.541, 22.245], [6.466, 4.293, 20.485], [9.191, 4.301, 20.28], [3.987, 2.542, 22.245], [3.914, 6.8, 12.438], [5.354, 6.043, 20.775], [3.944, 11.294, 20.288], [2.589, 6.29, 17.703], [2.438, 0.9, 16.425], [1.219, 7.789, 20.484], [1.545, 2.537, 22.295], [9.239, 2.544, 22.234], [5.09, 7.789, 16.55], [0.106, 6.039, 20.767], [10.179, 3.966, 16.311], [6.799, 9.543, 22.296], [1.544, 6.037, 22.297], [0.026, 2.61, 18.592], [0.254, 7.782, 16.507], [5.093, 2.575, 18.671], [1.234, 2.521, 16.88], [0.109, 9.538, 20.765], [3.94, 7.794, 20.29], [5.05, 6.059, 18.628], [8.05, 2.253, 18.008], [8.586, 5.867, 16.696], [6.336, 2.759, 17.084], [2.247, 4.191, 16.398], [6.347, 9.408, 16.958], [0.109, 2.538, 20.764], [6.8, 2.541, 22.295], [5.449, 11.339, 16.76], [6.918, 5.928, 14.853], [9.377, 11.265, 18.19], [3.641, 4.44, 18.02], [1.545, 9.54, 22.296], [7.554, 3.108, 15.438], [6.468, 7.792, 20.486], [1.222, 11.29, 20.479], [8.732, 4.776, 14.836], [5.046, 4.354, 16.589], [2.806, 9.501, 18.158], [9.238, 6.044, 22.241], [9.102, 4.274, 18.107], [9.239, 9.541, 22.236], [7.945, 7.79, 21.869], [3.939, 4.297, 20.29], [9.192, 7.793, 20.28], [6.797, 6.042, 22.298], [2.69, 4.288, 21.874], [7.945, 11.29, 21.866], [5.356, 2.541, 20.774], [9.195, 11.293, 20.28], [2.691, 11.288, 21.872], [-0.116, 9.482, 18.678], [6.463, 6.068, 16.956], [2.676, 2.571, 18.305], [3.802, 7.795, 18.192], [2.691, 7.788, 21.874], [5.357, 9.542, 20.773], [3.811, 11.304, 18.099], [2.401, 6.447, 14.582], [-0.28, 6.001, 18.634], [1.09, 5.898, 15.948], [7.735, 8.593, 13.558], [5.377, 6.279, 13.647], [-0.24, 1.077, 16.367], [-0.197, 5.838, 14.443], [7.122, 4.484, 18.032], [8.35, 1.12, 15.095], [1.332, 9.574, 16.298], [7.328, 7.692, 17.792]]}, "run_times": ["melt and quench of 2 cells with the learned potential PET-MAD, 64 runs (152 atoms): 1,968 to 5,319 s each on 4 vCPUs (AMD EPYC, Intel Xeon).", "r²SCAN relaxation, 122 runs (152 atoms): 125 to 1,780 s each on 16 vCPUs (AMD EPYC, Intel Xeon).", "HSE06 single point, 4 runs (152 atoms): 335 to 426 s each on 16 vCPUs (AMD EPYC)."]}